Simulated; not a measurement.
{"title": "Diffusion of Si through Ta, as an interstitial", "series": ["Guests in Ta, between the sites", "Si in elemental metals, between the sites"], "method": "Plane-wave PAW DFT in our DFT code, in a neutral periodic cell of the ideal crystal, of fixed size, at 0 K, with no zero-point energy or spin–orbit coupling. The learned potential PET-OMat-S 1.0 proposed starting structures, and gives none of the values. r²SCAN relaxed them with quicker settings: a 2×2×2 k-mesh, a smearing of 0.2 eV, coarser grids, larger cores for a host's late metals, and plane waves that fade out around 390 eV. r²SCAN's energies are single points at those structures, on a 5×5×5 mesh (interpolated from a coarser one) with that cutoff at 390 eV and a search for lower electronic and magnetic states, and are extrapolated from a smearing of 0.1 eV to none. PBEsol, RPBE and optB86b-vdW gave single points on the coarse mesh, with spin only where r²SCAN has moments and with those structures stretched to each one's own lattice, and take r²SCAN's correction for the mesh. Tantalum has 13 valence electrons.", "search": "The potential found 4 forms and tried 33 paths between them. r²SCAN then made 17 relaxations, screened the saddles that could matter by single points, and made 9 climbing-image elastic bands, from bent starts. No saddle's vibrations were calculated. The search lets the guest push out a host atom that stays near, but adds no other defect to the ideal crystal. This is diffusion through the perfect lattice, while in a real film grain boundaries are often much faster.", "definitions": "The migration barrier is the highest saddle of the lowest path found on which the guest can travel without end, over the defect's lowest form. The highest saddle over the guest's own element is the solution energy plus the barrier. The guest comes from diamond-cubic Si. A relaxation volume is by how much the defect would swell a free crystal, and directions are on the conventional cell's three axes.", "known_errors": "Against measurements, the main method's activation energies, by the lower of both routes, were 24% off on average (0.28 eV, and at worst 56% too low, for Ni in Zr) for 5 fast diffusers in Ti and Zr. Differences between guests in one host were off by 0.26 eV, which is 26% of their mean size, and 6 of the 6 over 0.3 eV had the right sign. That misses our mark for the values. The barrier wasn't checked apart from the other terms. In tests, a final mesh 1.6 times as dense moved 9 barriers by 0.01 eV on average (0.4% of their size, and 0.03 eV at most), and 21 vacancies' formation energies by 0.03 eV on average (1.4% of their size, and 0.13 eV at most). Cells of twice the size moved 14 barriers by 0.09 eV on average (3.0% of their size, and 0.39 eV at most), and 12 vacancies' formation energies by 0.07 eV on average (2.3% of their size, and 0.29 eV at most). VASP in our DFT code's place moved 7 barriers by 0.01 eV on average (0.3% of their size, and 0.02 eV at most), and 4 vacancies' formation energies by 0.01 eV on average (0.3% of their size, and 0.02 eV at most). The search can miss a lower path or form. Of 53 routes that a test searched again, twice as hard and with other potentials, 4 ended with a saddle or a resting form over 0.1 eV lower, and 2 with one that much higher, by up to 23% of the barrier. ", "host": {"name": "Ta", "structure": "body-centred cubic", "space_group": "Im-3m (229)", "r²SCAN lattice constants, Å": [3.305, 3.305, 3.305], "r²SCAN bulk modulus, GPa": 201, "supercell": "108 sites, at least 14.02 Å from their images"}, "values": {"migration barrier, eV": {"r²SCAN": 0.44, "PBEsol": 0.42, "RPBE": 0.44, "optB86b-vdW": 0.44}, "solution energy, eV": {"r²SCAN": 2.22, "PBEsol": 2.53, "RPBE": 2.24, "optB86b-vdW": 2.55}, "highest saddle over the guest's own element, eV": {"r²SCAN": 2.66, "PBEsol": 2.95, "RPBE": 2.67, "optB86b-vdW": 2.99}, "highest saddle over the guest on a host's site, eV": {"r²SCAN": 3.26, "PBEsol": 3.49, "RPBE": 3.11, "optB86b-vdW": 3.37}, "directions": "That barrier is for travel in all three dimensions.", "agreement": "r²SCAN, PBEsol, RPBE and optB86b-vdW put the migration barrier from 0.42 to 0.44 eV, a spread of 5% of r²SCAN's value."}, "rates": {"about": "Each is log₁₀ of a rate in s⁻¹, as ν exp(−E/kT) with that functional's energy. ν is 6.2 THz, the frequency in a sine-shaped well of the limiting hop's r²SCAN height, length and mass. That leaves out the entropy and the number of equivalent hops, which can add two or more decades, and an error of 0.1 eV is 0.75 decades at 400 °C.", "one interstitial's passages over the highest saddle": {"100 °C": {"r²SCAN": 6.8, "PBEsol": 7.1, "RPBE": 6.9, "optB86b-vdW": 6.9}, "400 °C": {"r²SCAN": 9.5, "PBEsol": 9.6, "RPBE": 9.5, "optB86b-vdW": 9.5}, "800 °C": {"r²SCAN": 10.7, "PBEsol": 10.8, "RPBE": 10.7, "optB86b-vdW": 10.7}}}, "the lowest form, in r²SCAN": {"form": "The guest lies off the sites, 1.65 Å from the nearest.", "guest's nearest atoms' distances, Å": {"Ta": [2.31, 2.31, 2.46, 2.46, 2.46, 2.47]}, "guest's Bader charge, e": -1.25, "guest's Bader volume, Å³": 16.5, "guest's moment, μB": 0.0, "relaxation volume, Å³": 21.5, "atoms around the guest (x y z from it, Å)": "Ta 2.31 0.00 0.00; Ta -2.31 0.00 0.00; Ta 0.00 1.74 1.74; Ta 0.00 -1.74 -1.74; Ta 0.00 1.74 -1.74; Ta 0.00 -1.74 1.74; Ta 1.67 0.00 -3.29; Ta 1.67 3.29 0.00"}, "the highest saddle, in r²SCAN": {"on a hop in which": "the guest moves 1.42 Å", "guest's nearest atoms' distances, Å": {"Ta": [2.31, 2.37, 2.45, 2.51, 2.51, 2.75]}, "guest's Bader charge, e": -1.1, "guest's Bader volume, Å³": 16.5, "guest's moment, μB": 0.0, "relaxation volume, Å³": 21.3, "atoms around the guest (x y z from it, Å)": "Ta -0.67 -0.69 2.10; Ta 1.60 1.61 -0.71; Ta -0.34 -0.34 -2.41; Ta 1.35 -2.07 -0.45; Ta -2.06 1.36 -0.46; Ta -1.92 -1.92 -0.38; Ta 2.87 -0.33 1.23; Ta -0.33 2.88 1.23; Ta 1.28 1.28 2.97"}, "path": {"about": "Energies here are r²SCAN's with the quicker settings, over form A, which is the lowest with the final ones. These hops can be repeated without end, and each round advances the guest by 0.95 Å along [1 1 -1] on average.", "forms": {"A": {"energy, eV": 0.0, "form": "The guest lies off the sites, 1.65 Å from the nearest."}, "B": {"energy, eV": 0.04, "form": "The guest lies off the sites, 1.43 Å from the nearest. Empty or shared sites: Ta (1.4 Å from the guest), Ta (1.4 Å from the guest). An atom of Ta lies off the sites, 2.31 Å from the guest. An atom of Ta lies off the sites, 2.31 Å from the guest."}}, "hops": [{"from": "A", "to": "B", "in which": "the guest moves 1.42 Å", "top, eV": 0.37}, {"from": "B", "to": "A", "in which": "the guest moves 1.42 Å", "top, eV": 0.37}]}, "run_times": ["r²SCAN relaxation of the perfect supercell, in our DFT code (108 atoms): 93 s on 16 vCPUs (AMD EPYC).", "r²SCAN single points at the full cutoff, on the fine mesh with a search for lower electronic states, and on the coarse mesh, in our DFT code, 5 runs (108 to 109 atoms): 811 to 1,325 s each on 16 vCPUs (AMD EPYC).", "single points in PBEsol, RPBE, optB86b-vdW, in our DFT code, 2 runs (108 to 109 atoms): 147 to 1,187 s each on 8 vCPUs (AMD EPYC).", "relaxations of a reference crystal or molecule in each functional, in our DFT code, 4 runs (1 to 8 atoms): 5 to 12 s each on 8 vCPUs (AMD EPYC).", "a search for forms and paths with the learned potential PET-OMat-S 1.0, which only proposes structures (109 atoms): 503 s on 8 vCPUs (AMD EPYC).", "a stretch of the search for the lowest path, which is many r²SCAN relaxations and elastic bands, in our DFT code, 4 runs (109 atoms): 2 to 3,756 s each on 16 vCPUs (AMD EPYC, Intel Xeon)."]}